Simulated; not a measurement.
{"formula": "BiSn4Se5", "space_group": "I4", "property": "optical response and colour of a metal", "method": {"name": "r²SCAN+rVV10", "program": "dft", "known_error": "In our tests on 21 metals, its reflectance near 633 nm missed the measured one by 4 percentage points in the median, but by 19 to 28 in copper, TiN and AuAl₂, and in an earlier test by 38 in VN."}, "notes": ["The spectrum is that of independent particles, without local fields or spin–orbit coupling. The free electrons' damping isn't calculated, but taken as 0.1 eV. The transitions between bands are smeared by 0.1 eV, and their lifetimes, which would smooth peaks and dips, are left out.", "A reflectance is a flat surface's at normal incidence, and the colour is that of its mirror reflection in daylight. They and ε are means over polarisations. The film is free-standing and has that mean ε, and the sunlight is AM1.5G. The sphere is far smaller than the wavelength, and a value for a range is a mean over photon energy.", "The lowest plasmon is taken as the first energy at which ε₁ rises through zero with an ε₂ under 2, or under 5 if that zero is sharp. The strongest peak of energy loss can lie far higher. Over 8 eV ε₁ often grazes zero, so the plasmon can be many eV wide, and another zero could have counted. Its energy hasn't been tested against measurement."], "structure": {"cell": {"a": 9.46, "c": 6.124}, "sites": [["Bi", "2a", 0, 0, 0], ["Sn", "8c", 0.1017, 0.2975, 0.5064], ["Se", "2a", 0, 0, 0.4863], ["Se", "8c", 0.1003, 0.2983, 0.0418]], "relaxed_in": "r²SCAN+rVV10", "starting_structure": "a calculated one from the Alexandria database"}, "values": {"unscreened_plasma_energy_of_free_electrons_eV": 3.17, "least_unscreened_plasma_energy_over_polarisations_eV": 2.43, "polarisation_of_plasmon_and_onset": "along c", "lowest_plasmon_eV": 15.88, "interband_onset_eV": null, "reflectance_percent": {"450 nm": 63, "550 nm": 62, "633 nm": 60, "650 nm": 59}, "permittivity_at_633_nm": {"ε1": 10, "ε2": 38}, "interband_ε2": {"0.5 eV": 22, "0.75 eV": 18, "1 eV": 18, "1.25 eV": 24, "1.5 eV": 29, "2 eV": 38, "3 eV": 18, "5 eV": 4.2}, "colour_CIELAB": {"L*": 83, "a*": -2, "b*": -1, "C*": 2}, "sunlight_absorbed_by_an_opaque_piece_percent": 42, "daylight_through_a_10_nm_film_percent": 11, "width_of_hyperbolic_range_eV": 0.0, "absorption_of_a_small_sphere_in_water_um2_per_um3": {"400 to 700 nm": 10, "700 to 1350 nm": 3.3}, "mean_interband_ε2_from_800_to_2500_nm": 22}, "ground_state": {"method": "r²SCAN+rVV10", "program": "dft", "energy_above_hull_meV_per_atom": 85, "magnetic_order": "none"}, "notes_on_the_results": {"notes": ["The free electrons' plasma energy is 3.17 eV (2.4 across c and 4.3 along c). The plasmon is given for light polarised along c, where the crystal conducts best. That polarisation's ε₁ first rises through zero at 0.87 eV, but with an ε₂ of 17 that is too damped to count as a plasmon. The lowest zero that is sharp, or has little loss, is the plasmon at 15.88 eV.", "Up to 8 eV, the mean ε₂ of the transitions between bands has a local peak of 38 at 2.0 eV. For light polarised along c, the ε₂ of the transitions between bands is already over 1 at 0.3 eV, the lowest energy that is looked at, so no onset is given. A clear window, in which it stays under 1 just above the plasmon, is looked for only where the plasmon lies under 5 eV.", "At 633 nm, depending on the polarisation, it reflects 62% across c and 54% along c, a contrast of 8 points.", "The absorption of a small sphere of it in water has no strong, clear peak between 0.5 and 5 eV, but rises to 121 μm² per μm³ by 5 eV. The sphere's plasmon needs ε₁ near −3.5 and a small ε₂.", "From 0.42 eV to 0.86 eV, ε₁ is negative for one polarisation and positive for another, and that is the widest of several such stretches. But to count as hyperbolic it has to be larger in size than ε₂ in both, and no such range is 0.05 eV wide. Within that stretch it comes nearest at 0.72 eV, where ε is 17 + 23i across c and −13 + 17i along c."]}, "run_times": {"this_property": ["r²SCAN+rVV10 single point with independent-particle optics (10 atoms, 256 k-points, 128-point k-mesh for the optics, 153 bands, k·p interpolation between the k-points): 42 s on 16 vCPUs (AMD EPYC)."]}}